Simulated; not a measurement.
{"formula": "Ti4NbFe5", "space_group": "P4/mmm", "property": "magnetic ground state among collinear orders", "method": {"name": "r²SCAN", "program": "dft", "known_error": "On metals of V to Ni other than oxides and halides in our tests, it told rightly whether a magnet has a net moment or is an antiferromagnet in 82 of 96, made strong magnets' net moments 14% too large on average, and gave moments to 13 of 22 that have no magnetic order. Its competing phases and elements may have used any of our builds. Put on one zero, their energies agreed within 0.13 meV per atom in nine of ten, but about one magnetic run in fifty ended in another state."}, "notes": ["The moments are spins alone, and a site's is that within a sphere whose radius is about 0.4 of its atom's shortest bond.", "A label such as Fe1 counts that element's sites, in the structure's order.", "r²SCAN puts the magnetic metals Cr, Fe and Co too low in energy beside many of their compounds, so one that has been made can seem unstable, most of all where that element is among its competing phases.", "Plain r²SCAN's moments in the antiferromagnetic metals that we tested were about right where the measured ones are large, but 1 to 2 μB too high where those are about 2 μB or less. Plain r²SCAN also gives moments, small or large, to many metals that have no magnetic order."], "caution": "Some of these results are doubtful; see the notes after them.", "values": {"magnetic_order": "antiferromagnetic", "kind_of_order_is_decided_in_this_method": true, "net_moment_μB_per_formula_unit": 0.0, "site_moments_μB": {"Fe1": [0.27, -0.27], "Fe2": [1.4, -1.4], "Fe3": [0.4, -0.4]}, "list_of_orders": [{"order": "the ground state's order (spins opposed in half of the Fe2–Fe2 pairs at 2.96 Å, none at 3.20 Å, all at 4.19 Å and none at 11.79 Å)", "energy_meV_per_magnetic_atom": -2.9}, {"order": "parallel spins", "energy_meV_per_magnetic_atom": 0}, {"order": "spins opposed in none of the Fe2–Fe2 pairs at 2.96 Å, all at 3.20 Å, none at 4.19 Å and none at 11.79 Å", "energy_meV_per_magnetic_atom": 9.2}, {"order": "spins opposed in none of the Fe2–Fe2 pairs at 2.96 Å, all at 3.20 Å, none at 4.19 Å and all at 11.79 Å", "energy_meV_per_magnetic_atom": 9.3}, {"order": "spins opposed in all of the Fe2–Fe2 pairs at 2.96 Å, none at 3.20 Å, none at 4.19 Å and none at 11.79 Å", "energy_meV_per_magnetic_atom": 44}]}, "structure": {"cell": {"a": 2.954, "c": 15.028}, "sites": [["Ti", "2g", 0, 0, 0.2059], ["Ti", "2g", 0, 0, 0.402], ["Nb", "1a", 0, 0, 0], ["Fe", "1d", 0.5, 0.5, 0.5], ["Fe", "2h", 0.5, 0.5, 0.107], ["Fe", "2h", 0.5, 0.5, 0.3048]], "relaxed_in": "r²SCAN", "starting_structure": "a calculated one from the Alexandria database"}, "ground_state": {"method": "r²SCAN", "program": "dft", "energy_above_hull_meV_per_atom": 50}, "notes_on_the_results": {"notes": ["By their coarse meshes of k-points, the list's energies can be several meV off.", "Spins are opposed in half of the Fe2–Fe2 pairs at 2.95 Å and in none at 3.22 Å. The spins form alternating (100) layers, 3.0 Å apart.", "This is the lowest state found from 37 collinear starts. The list's distances and energies, per magnetic atom, are from rougher runs with fewer k-points, on the structure relaxed from parallel spins. With the two compared states relaxed and with the full k-points, this state lies 4.7 meV per magnetic atom below parallel spins. The list leaves out further states, from +45 up. The atoms that count as magnetic here are 2/5 of the Fe.", "In its magnetic order, a distortion strains the crystal by up to 0.2%, which is averaged out in the structure that is given."]}}